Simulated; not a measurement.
{"formula": "NaTlTeBr6", "space_group": "P-31c", "property": "electric field gradients and quadrupole couplings", "method": {"name": "r²SCAN+rVV10", "program": "dft", "known_error": "In our tests on 74 crystals, 83 quadrupole couplings of various elements lay typically 10% from the measured ones, and within 25% four times in five, though small ones can be far off."}, "notes": ["The gradients are for atoms at rest. Vzz is the tensor's principal value of largest size. A coupling is the size of eQVzz/h, for the isotope's tabulated quadrupole moment Q (Stone, IAEA, INDC(NDS)-0833, 2021).", "Spin–orbit coupling is left out, which can move the gradients at and beside Tl and Te. In our tests it moved some heavy elements' by next to nothing, and Bi's in Bi₂Se₃ by over half.", "We haven't compared a gradient at Tl with measurement, so the known error doesn't cover it.", "The remaining notes are on the crystal's structure and ground state.", "Without spin–orbit coupling, the gap in r²SCAN+rVV10 of a halide of Tl or Pb is typically about 10% too narrow.", "With spin–orbit coupling a gap in r²SCAN+rVV10 is usually too narrow, so it needn't be nearer the real one than the gap without."], "values": {"sites": {"Na": {"Vzz_1e21_V_per_m2": 0.166, "asymmetry": 0.0, "isotope": "23Na", "quadrupole_coupling_size_MHz": 0.417, "highest_NQR_line_MHz": 0.209}, "Tl": {"Vzz_1e21_V_per_m2": 0.1, "asymmetry": 0.0}, "Te": {"Vzz_1e21_V_per_m2": 0.84, "asymmetry": 0.0}, "Br": {"Vzz_1e21_V_per_m2": 38.9, "asymmetry": 0.2, "Vzz_axis": "towards a neighbouring Te", "isotope": "79Br", "quadrupole_coupling_size_MHz": 290, "highest_NQR_line_MHz": 146}}}, "structure": {"cell": {"a": 7.323, "c": 13.544}, "sites": [["Na", "2c", "1/3", "2/3", 0.25], ["Tl", "2b", 0, 0, 0], ["Te", "2d", "2/3", "1/3", 0.25], ["Br", "12i", 0.0212, 0.3772, 0.6321]], "relaxed_in": "r²SCAN+rVV10", "starting_structure": "a calculated one from the Alexandria database"}, "ground_state": {"method": "r²SCAN+rVV10", "program": "dft", "energy_above_hull_meV_per_atom": 44, "magnetic_order": "none"}, "notes_on_the_results": {"notes": ["By Löwdin's projections, Br's p orbital along the axis of Vzz holds 1.54 electrons, and the two across it 1.92 each on average. These counts move charge from anions to cations, so they compare only between sites with like neighbours, and to about 0.03 electron. In our tests such counts followed large changes of a gradient, but not always those of about 10%."]}, "run_times": {"this_property": ["r²SCAN+rVV10 single point with electric field gradients (18 atoms, 75 k-points): 8 s on 16 vCPUs (Intel Xeon).", "r²SCAN+rVV10 single point (18 atoms, 75 k-points): 10 s on 16 vCPUs (Intel Xeon).", "Together these used 4.8 vCPU-minutes."]}}